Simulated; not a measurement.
{"material": "amorphous SiO₂/largely crystalline HfO₂ with an oxide layer of 75% Sr and 25% Zr", "family": "dipole layers between amorphous silica and largely crystalline hafnia", "design": {"dopant": "Sr", "codopant": "Zr", "share": 25}, "added_cations_1e14_per_cm2": {"Sr": 5.44, "Zr": 1.81}, "method": "Learned potentials made this structure. NEP89 quenched the two films, and PET-MAD relaxed them, and then, with every mass set to 25 u, melted the middle of the stack at 5000 K, held it at 3200 K for 4.5 ps, cooled it to 1400 K in 9 ps and then to 100 K, and relaxed it. r²SCAN at 500 eV (PAW, Γ point, dipole correction) then relaxed it for up to 12 steps, towards 0.12 eV/Å. Atoms tagged 0 stayed where the potentials put them, and those tagged 2 moved as one body. The undoped stacks' and crystalline oxides' values were calculated beforehand in the DFT code, with the same PAW files. A threshold shift is the vacuum step of a blank, which is the same stack with a layer of HfO₂, less this stack's.", "check_against_measurements": "This method missed its check: for six elements, differences between mean shifts were 0.32 V off, where 0.25 was allowed and predicting no change gives 0.44. That supports a large change's direction, and not its size. The other quantities are unchecked. Measured with Sr alone, in other stacks: the most negative of five caps of unknown dose (Kirsch et al., Applied Physics Letters, 2008), whose shifts were 0.25 to 0.6 V in size (Sivasubramani et al., VLSI Symposium 2007). No measured shift was compared for Zr.", "limits": "There is no silicon channel, gate metal or fixed charge, and the layer was put at the interface by hand. The potentials have no explicit long-range electrostatics. PET-MAD's energies favour large dipoles more than r²SCAN's do, so it probably exaggerates differences between layers. The slab's free faces can set its gap. The melt's height is fixed by an assumed volume for each oxide, which the added thickness mostly repeats.", "note": "This is one small glass. Its step scatters from glass to glass by 0.6 to 1.2 V, depending on the layer, so only the mean of many is a prediction. A state's shares are as the DFT code divides it among the atoms, and another division would give other shares.", "zero_of_the_shifts": "The blank only adds HfO₂ to HfO₂, which should shift nothing, yet its vacuum step lies 0.26 ± 0.05 V from that of the stack with no layer, for an unknown cause. So the zero of these shifts is unsure by about that much, and those from the blank were mostly more negative than the measured ones.", "threshold_shift_of_all_cells_V": {"mean": -1.057, "standard_error": 0.075, "cells": 128, "mean_from_the_stack_with_no_layer": -0.793}, "r2SCAN": {"vacuum_step_hafnia_less_silica_eV": 0.586, "slab_gap_eV": 3.73, "highest_filled_state_shares": {"O": 0.95, "Si": 0.0, "Hf": 0.04, "Sr": 0.0, "Zr": 0.0}, "lowest_empty_state_shares": {"O": 0.68, "Si": 0.19, "Hf": 0.01, "Sr": 0.11, "Zr": 0.01}, "threshold_shift_V": -2.276, "largest_force_left_eV_per_angstrom": 0.059, "dopants": {"Sr": {"effective_coordination_number": 4.97, "oxygen_bond_angstrom": 2.503, "share_of_its_oxygens_on_Si": 0.52, "share_of_its_oxygens_on_Hf": 0.59}, "Zr": {"effective_coordination_number": 5.02, "oxygen_bond_angstrom": 2.045, "share_of_its_oxygens_on_Si": 0.2, "share_of_its_oxygens_on_Hf": 0.8}}, "Si_O_Si_bridges": 43, "oxygens_on_one_Si": 10, "O_O_bonds": 0}, "structure_from_the_learned_potentials": {"cell_angstrom": [10.5, 10.5, 29.0], "elements": "O O O O O O O O O Si O O Si Si O Si Si Si O O O O O O O Si O O O O O Si O O O O O O O O O O Si Si Si O Si O O O Si O O O Si Si O O Si Si Si O Si O Si Si O O Si O Si Si O Hf O O O O O O O Hf Hf O O O Hf Hf O Hf O O O Hf Hf O Hf O O O Hf O O O O O O Hf O O O O Hf O O Hf O Hf Hf O O O O Hf O Hf O O O O O Hf O Hf Hf O Hf Hf O Hf O Hf O O O O O O Sr Sr O O Sr O Sr O Sr Zr Zr O O Sr", "tags": "100100010010101110101101110110001101111000110010000000101110111110110000222121121221112121122211111112121211212221111122122112111222221221222122111111111111111111", "positions_angstrom": [[2.429, 2.564, 10.405], [7.977, 2.748, 6.94], [0.426, 9.484, 7.523], [3.788, 8.163, 15.173], [2.584, 2.646, 5.813], [4.185, 0.449, 6.274], [9.515, 9.741, 5.336], [1.583, 5.878, 9.902], [2.039, 4.202, 7.839], [7.746, 1.691, 8.136], [0.364, 10.117, 12.382], [6.371, 1.012, 7.679], [2.621, 1.162, 9.573], [0.568, 9.525, 5.896], [7.896, 5.922, 12.534], [5.289, 5.006, 9.77], [1.545, 5.851, 11.575], [9.56, 9.828, 8.31], [6.374, 10.271, 10.464], [1.297, 8.131, 5.399], [8.631, 6.278, 10.088], [4.226, 0.835, 9.602], [8.597, 4.931, 5.699], [9.254, 8.103, 12.001], [7.554, 2.04, 9.729], [3.394, 3.339, 11.438], [0.085, 3.268, 6.311], [5.664, 7.051, 13.384], [5.735, 6.013, 10.972], [8.351, 9.051, 7.555], [9.152, 0.88, 8.14], [5.559, 10.349, 6.932], [4.048, 2.556, 12.711], [10.447, 5.698, 11.949], [2.138, 6.81, 7.575], [1.777, 0.056, 10.274], [9.829, 9.343, 9.844], [6.549, 1.898, 12.204], [2.526, 4.621, 11.994], [9.245, 4.48, 8.283], [2.243, 1.184, 7.965], [7.773, 6.522, 7.65], [9.073, 6.502, 11.616], [10.399, 3.198, 14.962], [9.147, 3.828, 6.774], [1.614, 5.299, 5.516], [5.612, 2.729, 13.285], [8.038, 7.598, 5.313], [1.598, 0.23, 5.563], [6.657, 4.666, 8.91], [1.607, 3.85, 6.321], [4.051, 5.562, 8.833], [10.165, 6.702, 6.679], [6.602, 9.758, 5.792], [7.208, 1.058, 11.0], [1.216, 6.734, 6.24], [9.751, 10.152, 14.664], [9.554, 0.238, 17.926], [4.982, 9.89, 9.704], [2.69, 1.112, 6.396], [6.264, 5.821, 12.513], [1.991, 7.292, 12.051], [9.622, 9.641, 11.464], [4.164, 8.795, 10.497], [0.429, 0.406, 13.861], [8.066, 5.465, 8.83], [4.692, 3.724, 10.52], [8.526, 0.31, 11.613], [8.619, 6.443, 6.277], [5.19, 9.317, 8.164], [2.451, 5.576, 8.587], [8.099, 9.102, 5.943], [5.459, 3.858, 21.869], [3.989, 7.359, 23.257], [2.693, 2.112, 23.632], [3.978, 4.25, 17.782], [5.136, 9.108, 23.682], [6.768, 5.562, 20.002], [9.683, 7.372, 18.037], [7.988, 3.86, 21.679], [1.669, 0.295, 17.953], [6.575, 5.608, 22.16], [1.325, 2.111, 22.157], [6.935, 2.175, 20.074], [9.31, 5.598, 19.95], [7.898, 6.623, 15.35], [1.326, 9.11, 22.155], [7.795, 4.805, 16.16], [10.387, 2.108, 23.683], [3.032, 0.346, 19.523], [6.864, 7.293, 18.087], [2.694, 9.113, 23.629], [2.692, 5.614, 23.631], [3.989, 0.358, 23.259], [8.038, 3.889, 19.535], [4.377, 7.363, 17.858], [2.913, 3.832, 19.514], [6.373, 9.116, 16.116], [0.779, 4.541, 15.014], [1.344, 3.882, 18.13], [8.229, 7.395, 19.584], [2.739, 7.36, 21.672], [1.78, 6.87, 17.986], [5.134, 5.608, 23.682], [4.001, 2.062, 19.377], [7.943, 5.611, 23.636], [6.787, 3.989, 17.85], [5.689, 9.111, 18.187], [0.209, 3.861, 21.87], [6.818, 9.134, 19.968], [0.21, 7.361, 21.869], [10.387, 9.11, 23.682], [9.24, 7.36, 23.262], [0.231, 2.038, 13.777], [9.297, 9.144, 19.826], [5.458, 5.637, 18.348], [4.145, 9.138, 19.688], [5.916, 7.379, 15.379], [3.988, 3.858, 23.26], [7.989, 0.36, 21.678], [1.565, 9.014, 19.911], [7.945, 2.112, 23.637], [7.99, 7.359, 21.678], [0.233, 9.114, 18.34], [1.561, 5.573, 20.105], [6.576, 2.11, 22.162], [4.085, 5.622, 19.867], [6.81, 0.386, 18.021], [1.567, 2.031, 20.001], [2.739, 0.36, 21.673], [5.461, 0.36, 21.87], [9.242, 0.358, 23.261], [0.21, 0.36, 21.866], [1.324, 5.612, 22.156], [3.012, 7.334, 19.536], [5.136, 2.109, 23.687], [6.577, 9.11, 22.159], [8.12, 0.454, 19.529], [5.463, 7.359, 21.869], [9.239, 3.859, 23.264], [7.944, 9.112, 23.635], [0.238, 5.623, 18.531], [2.736, 3.86, 21.676], [10.386, 5.61, 23.685], [8.748, 3.521, 14.965], [4.1, 10.358, 17.416], [1.968, 0.011, 14.401], [5.833, 2.22, 14.783], [3.5, 8.916, 12.763], [5.19, 2.161, 17.288], [5.914, 4.359, 13.132], [0.044, 2.241, 16.273], [2.791, 5.526, 16.084], [1.0, 8.717, 16.409], [9.96, 7.731, 14.796], [9.327, 2.298, 19.384], [7.955, 0.686, 15.778], [0.401, 1.964, 18.187], [2.702, 9.599, 16.084], [9.178, 4.632, 17.573], [5.67, 5.553, 16.158], [1.944, 8.45, 9.6]]}, "structure_after_r2SCAN": {"cell_angstrom": [10.5, 10.5, 29.0], "elements": "O O O O O O O O O Si O O Si Si O Si Si Si O O O O O O O Si O O O O O Si O O O O O O O O O O Si Si Si O Si O O O Si O O O Si Si O O Si Si Si O Si O Si Si O O Si O Si Si O Hf O O O O O O O Hf Hf O O O Hf Hf O Hf O O O Hf Hf O Hf O O O Hf O O O O O O Hf O O O O Hf O O Hf O Hf Hf O O O O Hf O Hf O O O O O Hf O Hf Hf O Hf Hf O Hf O Hf O O O O O O Sr Sr O O Sr O Sr O Sr Zr Zr O O Sr", "tags": "100100010010101110101101110110001101111000110010000000101110111110110000222121121221112121122211111112121211212221111122122112111222221221222122111111111111111111", "positions_angstrom": [[2.4, 2.56, 10.394], [7.977, 2.748, 6.94], [0.426, 9.484, 7.523], [3.263, 7.582, 15.073], [2.584, 2.646, 5.813], [4.185, 0.449, 6.274], [9.515, 9.741, 5.336], [1.533, 5.81, 9.875], [2.039, 4.202, 7.839], [7.746, 1.691, 8.136], [0.323, 9.963, 12.293], [6.371, 1.012, 7.679], [2.572, 1.153, 9.572], [0.568, 9.525, 5.896], [7.859, 5.954, 12.574], [5.286, 4.996, 9.769], [1.5, 5.816, 11.543], [9.56, 9.828, 8.31], [6.339, 10.236, 10.434], [1.297, 8.131, 5.399], [8.619, 6.252, 10.088], [4.172, 0.805, 9.629], [8.597, 4.931, 5.699], [9.115, 8.066, 11.944], [7.518, 2.026, 9.731], [3.356, 3.329, 11.43], [0.085, 3.268, 6.311], [5.46, 6.925, 13.361], [5.753, 5.999, 10.956], [8.351, 9.051, 7.555], [9.152, 0.88, 8.14], [5.559, 10.349, 6.932], [3.997, 2.549, 12.712], [10.408, 5.686, 11.948], [2.138, 6.81, 7.575], [1.644, 0.079, 10.194], [9.771, 9.28, 9.816], [6.455, 1.787, 12.211], [2.474, 4.594, 12.004], [9.245, 4.48, 8.283], [2.243, 1.184, 7.965], [7.773, 6.522, 7.65], [9.031, 6.48, 11.61], [9.905, 2.777, 14.871], [9.147, 3.828, 6.774], [1.614, 5.299, 5.516], [5.566, 2.707, 13.242], [8.038, 7.598, 5.313], [1.598, 0.23, 5.563], [6.657, 4.666, 8.91], [1.607, 3.85, 6.321], [4.051, 5.562, 8.833], [10.165, 6.702, 6.679], [6.602, 9.758, 5.792], [7.165, 1.018, 10.982], [1.216, 6.734, 6.24], [9.381, 9.776, 14.424], [8.922, -0.354, 17.744], [4.932, 9.863, 9.709], [2.69, 1.112, 6.396], [6.226, 5.792, 12.512], [1.984, 7.257, 11.947], [9.538, 9.575, 11.43], [4.105, 8.78, 10.506], [0.163, 0.067, 13.835], [8.066, 5.465, 8.83], [4.66, 3.725, 10.522], [8.486, 0.28, 11.566], [8.619, 6.443, 6.277], [5.19, 9.317, 8.164], [2.451, 5.576, 8.587], [8.099, 9.102, 5.943], [4.773, 3.275, 21.669], [3.303, 6.776, 23.056], [2.007, 1.529, 23.431], [3.276, 3.686, 17.607], [4.45, 8.526, 23.482], [6.11, 5.023, 19.775], [8.991, 6.8, 17.771], [7.302, 3.277, 21.479], [1.034, -0.312, 17.79], [5.889, 5.026, 21.96], [0.638, 1.529, 21.956], [6.27, 1.596, 19.879], [8.646, 5.021, 19.696], [7.236, 5.939, 15.266], [0.64, 8.528, 21.954], [7.032, 4.06, 15.876], [9.701, 1.526, 23.483], [2.38, -0.212, 19.375], [6.171, 6.763, 17.8], [2.008, 8.53, 23.429], [2.006, 5.032, 23.43], [3.303, -0.224, 23.059], [7.36, 3.309, 19.325], [3.704, 6.828, 17.684], [2.218, 3.277, 19.331], [5.833, 8.686, 15.939], [0.264, 4.118, 15.055], [0.644, 3.268, 17.974], [7.546, 6.796, 19.356], [2.053, 6.778, 21.472], [1.095, 6.325, 17.799], [4.448, 5.025, 23.482], [3.328, 1.508, 19.215], [7.257, 5.028, 23.436], [6.072, 3.393, 17.684], [5.043, 8.598, 18.054], [-0.477, 3.278, 21.67], [6.156, 8.54, 19.776], [-0.476, 6.778, 21.669], [9.701, 8.527, 23.482], [8.554, 6.777, 23.062], [0.0, 1.695, 13.736], [8.632, 8.529, 19.625], [4.772, 5.052, 18.157], [3.483, 8.576, 19.522], [5.392, 6.869, 15.43], [3.302, 3.275, 23.06], [7.303, -0.223, 21.477], [0.903, 8.426, 19.738], [7.259, 1.529, 23.437], [7.304, 6.776, 21.478], [-0.412, 8.505, 18.18], [0.865, 5.004, 19.879], [5.89, 1.528, 21.962], [3.414, 5.051, 19.682], [6.18, -0.148, 17.866], [0.893, 1.436, 19.818], [2.052, -0.222, 21.473], [4.775, -0.222, 21.67], [8.555, -0.224, 23.06], [-0.476, -0.223, 21.666], [0.638, 5.029, 21.956], [2.332, 6.756, 19.36], [4.449, 1.526, 23.486], [5.891, 8.527, 21.959], [7.477, -0.105, 19.362], [4.777, 6.776, 21.669], [8.553, 3.277, 23.063], [7.258, 8.53, 23.435], [-0.454, 5.016, 18.257], [2.05, 3.278, 21.475], [9.7, 5.028, 23.484], [8.307, 3.088, 14.634], [3.495, 9.834, 17.281], [1.644, -0.349, 14.485], [5.754, 2.321, 14.799], [3.585, 8.667, 12.863], [4.521, 1.609, 17.148], [5.928, 4.295, 13.054], [-0.676, 1.718, 16.131], [2.274, 5.134, 15.885], [0.353, 8.184, 16.225], [9.178, 7.256, 14.861], [8.656, 1.712, 19.182], [7.624, 0.271, 15.701], [-0.24, 1.364, 18.034], [2.126, 8.966, 16.035], [8.439, 3.995, 17.331], [4.935, 4.98, 15.989], [1.866, 8.433, 9.706]]}, "run_times": ["melt and quench of 2 cells with the learned potential PET-MAD, 64 runs (162 atoms): 3,407 to 6,170 s each on 4 vCPUs (AMD EPYC).", "r²SCAN relaxation, 128 runs (162 atoms): 111 to 1,262 s each on 16 vCPUs (AMD EPYC, Intel Xeon).", "HSE06 single point, 4 runs (162 atoms): 439 to 702 s each on 16 vCPUs (AMD EPYC)."]}